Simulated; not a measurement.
{"formula": "CaIr2Al5", "space_group": "Immm", "property": "plasma frequency and Fermi velocity", "method": {"name": "r²SCAN", "program": "The DFT code and BoltzTraP2 26.3.1", "known_error": "In our tests on 28 metals, its plasma frequencies missed the measured ones by 13% in the median and were mostly too high, most of all in the magnets Fe and FeSn, at 1.7 and 2.6 times the measured."}, "notes": ["BoltzTraP2 interpolated the bands from 645 irreducible k-points. The sums over the Fermi surface are at 300 K, without spin–orbit coupling. The plasma frequency is Drude's, unscreened. All electrons are taken to have one mean free path λ, which isn't calculated. Correlations that make electrons heavier are left out."], "values": {"plasma_frequency_eV": 4.61, "rms_fermi_velocity_1e5_m_per_s": 5.87, "resistivity_times_mean_free_path_1e-16_ohm_m2": 14.3, "lowest_plasma_frequency_eV": 3.84, "highest_plasma_frequency_eV": 5.54, "resistivity_times_mean_free_path_along_best_axis_1e-16_ohm_m2": 9.9, "resistivity_times_mean_free_path_along_worst_axis_1e-16_ohm_m2": 20.2}, "structure": {"cell": {"a": 3.892, "b": 7.383, "c": 10.03}, "sites": [["Ca", "2a", 0, 0, 0], ["Ir", "4j", 0.5, 0, 0.2603], ["Al", "2d", 0.5, 0, 0.5], ["Al", "8l", 0, 0.192, 0.3444]], "relaxed_in": "r²SCAN", "starting_structure": "a calculated one from the Open Quantum Materials Database"}, "ground_state": {"method": "r²SCAN", "program": "dft", "energy_above_hull_meV_per_atom": 99, "magnetic_order": "none"}, "notes_on_the_results": {"notes": ["The plasma frequency is 5.54 eV along a, 4.26 along c and 3.84 along b, with a root mean square of 4.61. On their own k-mesh, these sums have 0.42 states per eV and atom at the Fermi level.", "The resistivity times λ is 9.90 × 10⁻¹⁶ Ω m² along a, 16.7 along c and 20.2 along b, with a harmonic mean of 14.3."]}, "run_times": {"this_property": ["r²SCAN single point with band energies (8 atoms, 320 k-points, bands at 98 k-points): 9 s on 4 vCPUs (AMD EPYC).", "r²SCAN single point with band energies, 4 runs (8 atoms, 320 k-points): from 7 s (bands at 268 k-points) to 15 s (bands at 645 k-points) on 16 vCPUs, summing to 45 s.", "BoltzTraP2, band interpolation and Boltzmann transport, 3 runs (8 atoms, 5 bands): from 8 s (98 irreducible k-points) to 12 s (645 irreducible k-points) on 4 vCPUs (AMD EPYC), summing to 28 s.", "Together these used 14 vCPU-minutes."]}}